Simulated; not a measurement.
{"property": "binding of a point defect to a dislocation", "host": "BN", "host_structure": "zinc-blende", "dislocation": "perfect screw dislocation", "burgers_vector": "1/2⟨110⟩, 2.55 Å long", "line": "⟨110⟩", "form": "another bonding, which relaxed from the start 'shuffle set, in the middle of a six-membered ring' (rings as seen along the line)", "defect": "Cr in place of B", "series": ["Substitutes for B, and its vacancy, at the perfect screw dislocation (glide set) in c-BN, by defect", "Cr in place of B at the dislocations of c-BN, by dislocation"], "definition": "The defect's energy in the perfect crystal less that at its best place found at the core, each over the same cell without it, so that a positive value means attraction. The defect is defined by the atoms added and removed, and may take any shape. The main value has the Fermi level at the middle of each method's own gap, and on each side the charge that HSE06 makes stable there, among those found. The cores' own bands keep their filling.", "cell": "A periodic cell of 576 atoms, 10.2 Å long along the line, has two straight dislocations of opposite sign. Each lies 13 Å from the nearest other, and the cell was strained to cancel its mean stress, except along the line. They were begun undissociated, and the cell is too small for widely split partials. One dislocation takes the defect.", "method": "Plane-wave PAW DFT in our DFT code, at 0 K, with no vibrations or spin–orbit coupling. Every run has a cutoff of 330 eV (the middle of its fade, and below the program's default for many elements) and Gaussian smearing of 0.01 eV. r²SCAN relaxed the structures, at its own lattice. The values in HSE06 and a dielectric-dependent r²SCAN hybrid (22.4% exact exchange, which is 1/ε∞ in r²SCAN) are single points on those. Each supercell's energy follows our DFT code's search for lower electronic states, magnetic ones included. The reference is a perfect supercell of 576 atoms with the same length along the line. Forces are under 0.02 eV/Å, at the k-point (¼, ¼, ¼). Charged cells have Kumagai and Oba's correction, with r²SCAN's static permittivity (a mean of 6.9), and the two cells are aligned by the potential at the atoms farthest from the cores. A charge counts only where our own test finds its carriers bound to the defect, and not spread through the cell or along a core. A carrier that only a hybrid's own relaxation would trap is missed.", "search": "At the core the learned potential PET-OMat made 53 relaxations, from unlike sites and from random leaps. At each charge of the main search another learned potential relaxed 30 starts. DFT relaxed 7 structures: the lowest of those and some sites picked for their strain or bonding, and at other charges its own lowest. The perfect crystal was searched likewise, with 4 in DFT.", "known_errors": "This kind of calculation missed its small check against measurements. In Si, r²SCAN binds neutral O 44% and neutral B 90% more strongly than measured, and neutral Au 53% more weakly, though measurements average over sites. A weaker check of sites, mostly against images of nitride alloys, passed with 9 of 10: in eight cases in GaN, AlN and diamond (four from one experiment) r²SCAN puts the solute on the observed side of the core, as its size alone would, and in GaN it picks the dislocation that gathers more Al, but not the one that gathers more Mg. Binding energies in other hosts, and the charge levels, are unchecked. In 15 repeats, a cell with 1.8 times the atoms changed r²SCAN's binding by 0.025 eV (3%) on average, and by up to 0.08 eV (20%) for a charged dopant in GaAs. In 5, a longer line changed it by 0.016 eV (1%) on average. In 29 random cases, two searches from different seeds, one twice as wide and neither with exchanges of atoms, gave main values within 0.05 eV in 25. For a vacancy and an interstitial in SiC they differed by 0.6 and 0.7 eV (19 and 66%). In 6 cases the energy at some charge differed by over 0.1 eV, so the other charges and the levels are less sure. On 67 bindings in 14 semiconductors, r²SCAN in VASP differed by 0.024 eV (2%) on average, and at most by 0.18 eV (43%), for Cu in InP. That leaves out five in which VASP ended in another spin state, and those in which it gave no value. In 58 tests of r²SCAN, PBEsol and RPBE on small cells, these settings gave forces within 0.5% of those at 600 eV with the default cores.", "charge": {"at_the_core": 0, "in_the_perfect_crystal": 0}, "binding_energy_eV": {"r²SCAN": 2.91, "HSE06": 2.92, "dielectric-dependent r²SCAN hybrid": 3.0}, "agreement": "All find attraction. They span 0.09 eV, or 3% of their mean size.", "by_charge": {"+1": {"r²SCAN at the core": "not calculated", "r²SCAN in the perfect crystal": "4 N at 1.77 Å, 2.0 μB"}, "0": {"r²SCAN at the core": "5 N at 1.83–2.28 Å, 3.0 μB", "r²SCAN in the perfect crystal": "4 N at 1.80–1.82 Å, 3.0 μB", "binding_eV": {"r²SCAN": 2.91, "HSE06": 2.92}}, "−1": {"r²SCAN at the core": "5 N + 1 B at 1.84–2.26 Å, 2.0 μB", "r²SCAN in the perfect crystal": "4 N at 1.83–1.86 Å, 4.0 μB", "binding_eV": {"r²SCAN": 3.2, "HSE06": 2.9}}, "−2": {"r²SCAN at the core": "not calculated", "r²SCAN in the perfect crystal": "4 N at 1.87 Å, 5.0 μB"}}, "charge_levels": {"about": "Transitions between the charges that count, in eV above the perfect crystal's valence edge, so with no shallow, hydrogen-like ones. HSE06 has only the charges that r²SCAN makes stable, or nearly so, in or near its gap, at the core or in the crystal. The core's are given only within the window in which the clean core stays neutral, as judged by the clean array's bands and by opening or forming a bond to trap two carriers, with like trials of one.", "r²SCAN": {"crystal's_gap": 5.0, "in_the_perfect_crystal": {"+1/0": 2.52, "0/−1": 3.91}, "window": [1.66, 3.68], "at_the_core": {"0/−1": 3.62}, "binding_eV_with_the_Fermi_level_at_the_window's_ends": [2.05, 2.97]}, "HSE06": {"crystal's_gap": 5.79, "in_the_perfect_crystal": {"+1/0": 2.77, "0/−1": 4.31, "−1/−2": 5.72}, "window": [1.71, 4.51], "at_the_core": {"0/−1": 4.33}, "binding_eV_with_the_Fermi_level_at_the_window's_ends": [1.86, 2.9]}}, "by_place": {"about": "r²SCAN's binding at each unlike place that it relaxed, with the charge 0 there and in the perfect crystal.", "columns": ["x from the core's middle (Å)", "y", "the clean site's volume (% over the crystal's)", "nearest atoms", "binding (eV)"], "rows": [[0.9, 2.2, 4.6, "5 N at 1.83–2.28 Å", 2.91], [2.0, 0.5, 1.1, "5 N at 1.82–2.21 Å", 2.48], [-0.6, 0.1, 11.2, "4 N + 1 B at 1.68–2.09 Å", 1.82], [-2.5, 0.5, -1.1, "4 N + 1 B at 1.81–2.24 Å", 1.68], [6.3, -6.1, 0.3, "4 N at 1.81–1.83 Å", 0.19, "between the dislocations"]]}, "structures_in_r²SCAN": {"about": "Of the main states. Atoms are given in Å from the guest, with z along the line, and at the core y normal to {111}. The crystal's nearest neighbours are 1.56 Å apart. A Löwdin charge depends on its basis, and suits only a comparison of the two places.", "clean_core": {"period_ang": 2.55, "in_5.11_ang_of_line": {"rings_of_3_4_5_or_7_atoms": {}, "atoms_without_their_four_usual_neighbours": {"B bonded to 3 N": 2, "N bonded to 3 B": 2}}, "shortest_and_longest_bonds_ang": {"B–N": [1.35, 1.72]}, "least_and_greatest_bond_angle_deg": [99, 122]}, "at_the_core": {"ang_from_the_core's_middle": 2.3, "clean_site's_Voronoi_volume_percent_over_the_crystal's": 4.6, "clean_site's_neighbours": {"N": 4}, "electron's_potential_energy_at_the_clean_site_over_the_far_atoms'_eV": -0.28, "nearest_atoms": "5 N at 1.83–2.28 Å", "ang_off_its_site": 0.42, "host_atoms_that_moved_over_0.3_bonds": 0, "Lowdin_charge_e": 1.23, "moment_added_to_the_cell_muB": 3.0, "guest's_Hirshfeld_moment_muB": 2.55, "atoms": ["Cr 0.00 0.00 0.00", "N 0.97 -0.38 1.50", "N -1.64 -0.30 0.82", "N 1.17 -0.47 -1.39", "N 0.13 1.87 0.39", "N -1.33 -0.29 -1.83", "B -2.23 0.28 -0.47", "B 0.30 0.17 -2.35", "B 1.02 -1.93 1.11", "B -1.54 -1.76 0.98", "B -0.62 2.33 -0.80", "N -0.37 -2.47 0.84", "B 1.09 -1.99 -1.55", "B 2.40 0.18 1.38", "B -1.43 -1.77 -1.63", "B 2.50 0.15 -1.24", "N 0.18 1.74 -2.21", "B 1.63 2.28 0.26"]}, "in_the_perfect_crystal": {"nearest_atoms": "4 N at 1.80–1.82 Å", "ang_off_its_site": 0.11, "host_atoms_that_moved_over_0.3_bonds": 0, "Lowdin_charge_e": 1.22, "moment_added_to_the_cell_muB": 3.0, "guest's_Hirshfeld_moment_muB": 2.44, "relaxation_volume_from_the_cell's_pressure_ang3": 10.4, "atoms": ["Cr 0.00 0.00 0.00", "N 0.83 -0.74 1.42", "N -0.06 1.80 -0.11", "N 0.79 -0.66 -1.50", "N -1.70 -0.66 -0.07", "B -0.02 -0.10 2.53", "B -0.79 2.09 1.20", "B 1.44 2.09 -0.09", "B 2.22 -0.11 1.25", "B -2.30 -0.08 1.21", "B 2.21 -0.08 -1.38", "B -0.79 2.10 -1.38", "B 0.73 -2.22 1.25", "B -0.03 -0.08 -2.65", "B -2.29 -0.07 -1.36", "B -1.54 -2.18 -0.07", "B 0.72 -2.19 -1.37"]}}, "run_times": ["r²SCAN relaxation of the host alone in the dipole's cell, with a search for lower electronic states, in our DFT code (576 atoms): 15 s on one H100.", "a search of a defect's sites and shapes, with the learned potential PET-OMat, 2 runs (576 atoms): 409 to 451 s each on 16 vCPUs (AMD EPYC 9755).", "r²SCAN relaxation of the defect in the dipole's cell, with a search for lower electronic states, in our DFT code, 7 runs (576 atoms): 22 to 79 s each on one H100.", "relaxations with a learned potential, and not DFT, 7 runs (576 atoms): 5 to 13 s each on one shared H100.", "r²SCAN relaxation of the host after the guest has left, in the dipole's cell, with a search for lower electronic states, in our DFT code, 2 runs (576 atoms): 18 to 23 s each on one H100.", "HSE06 single point of the defect in the dipole's cell, with a search for lower electronic states, in our DFT code, 2 runs (576 atoms): 43 to 50 s each on one H100.", "HSE06 single point of the host alone in the dipole's cell, with a search for lower electronic states, in our DFT code (576 atoms): 22 s on one H100.", "r²SCAN relaxation of carriers that the clean core traps, in the dipole's cell, with a search for lower electronic states, in our DFT code, 8 runs (576 atoms): 23 to 86 s each on one H100.", "HSE06 single point of carriers that the clean core traps, in the dipole's cell, with a search for lower electronic states, in our DFT code (576 atoms): 24 s on one H100.", "dielectric-dependent r²SCAN hybrid single point of the defect in the dipole's cell, with a search for lower electronic states, in our DFT code (576 atoms): 65 s on one H100.", "dielectric-dependent r²SCAN hybrid single point of the host alone in the dipole's cell, with a search for lower electronic states, in our DFT code (576 atoms): 36 s on one H100.", "r²SCAN relaxation of the host alone in the perfect supercell, with a search for lower electronic states, in our DFT code (576 atoms): 13 s on one H100.", "r²SCAN relaxation of the defect in the perfect supercell, with a search for lower electronic states, in our DFT code, 4 runs (576 atoms): 22 to 40 s each on one H100.", "HSE06 single point of the defect in the perfect supercell, with a search for lower electronic states, in our DFT code, 4 runs (576 atoms): 26 to 101 s each on one H100.", "HSE06 single point of the host alone in the perfect supercell, with a search for lower electronic states, in our DFT code (576 atoms): 31 s on one H100.", "dielectric-dependent r²SCAN hybrid single point of the defect in the perfect supercell, with a search for lower electronic states, in our DFT code (576 atoms): 113 s on one H100.", "dielectric-dependent r²SCAN hybrid single point of the host alone in the perfect supercell, with a search for lower electronic states, in our DFT code (576 atoms): 41 s on one H100."]}